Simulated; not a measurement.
{"property": "adsorption energy", "adsorbate": "Ta(NMe2)5", "adsorbate_name": "pentakis(dimethylamido)tantalum", "adsorbate_formula": "C10H30N5Ta", "surface": "dried amorphous SiO₂, with strained, exposed Si and 1.4 free OH per nm²", "series": ["Adsorption of Ta(NMe2)5 on amorphous SiO₂, changing how the surface is ended"], "definition": "The energy of the slab with one adsorbate, less those of the relaxed clean slab and the free adsorbate, so that a negative one means binding. It has no zero-point, thermal or spin–orbit term.", "method": "Plane-wave PAW DFT, with a dipole correction and Gaussian smearing of 0.01 eV, extrapolated to none. r²SCAN+rVV10 relaxed the slabs at a cutoff of 570 eV with the Γ point. rev-vdW-DF2, RPBE-D3, HSE06-D3 and ωB97M-V are self-consistent single points on those structures, at 510 eV (570 for ωB97M-V). D3 is the dftd3 library's, with zero damping for RPBE and Becke–Johnson damping for HSE06. The free adsorbate is in a box, at Γ, relaxed from a conformer that the learned potential OrbMol chose. The DFT code's cutoffs are the middle of a smooth edge, and its single points have its search for lower electronic states. The slab's runs have no spin, and that with the adsorbate was tested for a magnetic state.", "slab": "The slab was cut from a glass that the learned potential PET-MAD-S 1.6 quenched from the melt, and that r²SCAN+rVV10 relaxed to zero stress. Its lower part is held, and the cut bonds there are capped with H or OH. That potential chose which silanols to condense, and annealed the top, and r²SCAN+rVV10 then chose among several forms. Its cell has 58 O, 29 Si and 8 H, and one adsorbate on one side, which is 0.69 per nm².", "search": "The learned potential PET-MAD with D3 and another learned potential proposed poses from 240 starts and 48 further moves. DFT took a few steps in 13 trials, and went on to relax 4. The search was for the whole molecule, and didn't look for its reactions, whose products may lie much lower. Starts were put in contact, so a barrier may lie between the gas and a structure here.", "known_errors": "Against 14 measured energies of small molecules on hydroxylated silica, r²SCAN+rVV10 failed our check. It missed them by 0.51 eV on average (95% of their mean), mostly binding too strongly, and changes between like cases by 0.30 eV (326%). The other methods' errors in the energies were 83% in rev-vdW-DF2, 78% in RPBE-D3, 101% in HSE06-D3 and 93% in ωB97M-V. All but one of those cases set a powder against the best site of a small patch of glass, which has deep hollows and strained Si. They leave out additions across a Si–O bond, by a rule made after the first results. On quartz, the one crystal, r²SCAN+rVV10's error was 5%. None of those adsorbates had Ta. In 76 adsorptions of molecules on silicon and, less often, its oxide and nitride, mostly weak ones, the mean differences from our values corrected to CCSD(T) were 8% (0.05 eV) for r²SCAN+rVV10, 10% for rev-vdW-DF2, 12% for ωB97M-V, 15% for RPBE-D3 and 17% for HSE06-D3. In 70 random cases, two searches that were at least as thorough as this one differed by over 0.05 eV in five (by up to 1.2 eV, or about 50%), and in a sixth only one of them found a minimum with the molecule whole. So a lower structure is missed in a few per cent or more. In 25 cases, 1.3 to 2 times the area moved the energy by 0.02 eV on average (1%), and 0.19 at most. In 27 cases on nine crystalline faces, a slab half as thick again moved it by 0.01 eV on average (1%) and 0.08 at most, but on rutile TiO₂(110) the thickness moved it by up to 0.3 eV (12%). ", "notes": ["This is one patch of 1.5 nm² of one glass, whose sites differ from each other and from other patches'. It has strained small rings, and hollows about 5 Å deep. Its two silanols are a vicinal pair, with no hydrogen bond. One top Si is strongly flattened, and may be unusually reactive.", "The energies here count from a higher, metastable form."], "lower_product_from_another_start": {"about": "So in r²SCAN+rVV10 the whole adsorbate is at best metastable. The barrier to this wasn't calculated and may be high, and other products may lie lower.", "binding": "It is split into C8H24N4Ta (bonded to the surface's O) and C2H6N (bonded to the surface's Si). Within the adsorbate 1 Ta–N bond opened. Within the slab 1 Si–O bond opened.", "energy_from_the_same_zero_eV": {"r²SCAN+rVV10": -3.98, "rev-vdW-DF2": -3.48, "RPBE-D3": -3.5, "HSE06-D3": -4.19, "ωB97M-V": -4.04}}, "in_r²SCAN+rVV10": {"geometry": {"about": "A bond here is a distance within 0.4 Å of the sum of two covalent radii, or 0.3 Å with H.", "binding": "Its Ta is bonded to 1 O of the surface; 2 of its N are each bonded to 1 Si of the surface.", "bonds_to_the_surface": {"adsorbate Ta (which had bonds to 5 N) to surface O (which had bonds to 2 Si)": {"ang": [2.18], "bond_index_ICOBI": [0.39]}, "adsorbate N (which had bonds to 2 C and 1 Ta) to surface Si (which had bonds to 4 O)": {"ang": [2.0, 2.03], "bond_index_ICOBI": [0.48, 0.47]}}, "height_of_its_lowest_C_over_the_outermost_O_ang": -0.48, "its_most_changed_bonds_free_and_adsorbed_ang": {"Ta–N": [[2.027, 2.278], [1.985, 2.226], [2.042, 1.998], [2.042, 2.009]], "C–N": [[1.448, 1.488], [1.444, 1.484], [1.453, 1.475], [1.445, 1.463]], "C–H": [[1.091, 1.081], [1.102, 1.093], [1.099, 1.091], [1.091, 1.083]]}, "largest_move_in_the_slab_but_for_H_ang": {"Si": 0.53}, "shortest_distance_to_its_periodic_images_ang": 4.63}, "parts_of_the_energy_eV": {"straining_the_slab": 3.14, "straining_the_adsorbate": 2.91, "between_its_periodic_images_without_the_slab": -0.01, "joining_the_two_in_those_shapes": -7.75}, "rVV10's_term_within_the_whole_eV": -0.92, "bader_charges_e": {"net_on_the_adsorbate's_atoms": 0.06, "at_its_closest_bonds_before_and_after": {"adsorbate Ta (which had bonds to 5 N)": [2.64, 2.71], "surface O (which had bonds to 2 Si)": [-1.66, -1.59], "adsorbate N (which had bonds to 2 C and 1 Ta)": [-1.25, -1.35], "surface Si (which had bonds to 4 O)": [3.31, 3.29]}}, "dipole_of_the_free_adsorbate_debye": 0.68, "shift_of_the_vacuum_level_on_adsorption_eV": -1.71, "other_relaxed_structures": [{"binding": "No atom of it is within bonding distance of the surface. It accepts 1 hydrogen bond.", "energy_from_the_same_zero_eV": -1.0}], "structure": {"about": "In Å, from the slab's nearest atom, with z along the outward normal.", "cell_ang": [[12.048, 0.0, 0.0], [-0.184, 12.041, 0.0], [0.0, 0.0, 34.0]], "adsorbate": ["Ta -2.09 -3.20 1.46", "C 0.29 -1.48 2.41", "N -1.11 -1.55 2.03", "C -1.79 -0.32 2.39", "H 0.37 -1.25 3.49", "H 0.80 -2.42 2.24", "H 0.83 -0.68 1.88", "H -2.79 -0.27 1.96", "H -1.23 0.55 2.02", "H -1.88 -0.22 3.48", "C -0.96 -5.60 3.18", "N -1.32 -4.20 3.01", "C -1.16 -3.54 4.30", "H -0.01 -5.68 3.72", "H -0.85 -6.11 2.23", "H -1.72 -6.14 3.77", "H -1.52 -2.51 4.28", "H -0.10 -3.54 4.61", "H -1.72 -4.08 5.07", "C -4.34 -3.47 3.49", "N -3.84 -2.73 2.33", "C -4.89 -1.82 1.91", "H -3.63 -4.23 3.82", "H -5.28 -3.98 3.23", "H -4.55 -2.79 4.32", "H -5.75 -2.36 1.50", "H -4.53 -1.10 1.18", "H -5.24 -1.24 2.77", "C 0.46 -4.35 0.07", "N -0.67 -3.45 -0.23", "C -0.06 -2.22 -0.77", "H 0.15 -5.24 0.59", "H 1.20 -3.83 0.70", "H 0.98 -4.64 -0.85", "H 0.48 -2.44 -1.69", "H -0.83 -1.48 -0.99", "H 0.66 -1.83 -0.05", "C -3.93 -5.37 0.78", "N -2.51 -5.16 0.38", "C -2.00 -6.55 0.29", "H -4.53 -4.47 0.70", "H -4.38 -6.16 0.17", "H -3.97 -5.71 1.82", "H -2.27 -7.10 1.20", "H -2.49 -7.04 -0.55", "H -0.94 -6.61 0.12"], "nearest_atoms_of_the_slab": ["H 0.00 0.00 0.00", "Si -2.16 -4.17 -1.36", "O -3.02 -2.67 -0.43", "O -3.91 -0.29 -0.78", "O -1.78 -3.03 -2.59", "O -1.24 -5.44 -2.04", "O 0.38 0.88 -0.02", "O 0.03 -1.54 -3.98", "O -5.52 -2.92 -1.04", "O -3.80 -4.66 -1.80", "Si -4.22 -1.86 -1.25", "Si -5.42 -4.41 -1.79", "O 0.56 -8.68 -0.68", "O 0.83 -4.68 -3.55", "O -6.65 -5.38 -1.18", "Si -0.16 -5.91 -3.14", "O 2.43 -2.62 -3.79", "Si -1.37 -2.37 -3.99", "Si 1.61 -1.27 -4.22", "O 0.86 -7.09 -2.65", "O 3.34 -4.94 -2.76", "O 3.00 -7.01 -1.15", "O -1.96 1.67 -0.89", "O -4.28 -9.76 -0.56", "Si 2.36 -4.26 -3.87", "O 2.03 0.04 -3.31", "H -4.94 -9.34 -1.12", "Si -0.35 1.91 -1.05"]}}, "orbital_levels_from_the_vacuum_eV": {"about": "A thin slab's edges differ from a thick crystal's, and may be those of either face. An empty level within 1.2 eV of the vacuum is left out.", "r²SCAN+rVV10": {"clean_slab_over_the_whole_zone": {"highest_filled": -8.0, "lowest_empty": -2.19}, "free_adsorbate": {"highest_filled": -4.47}, "with_the_adsorbate_on_the_mesh": {"highest_filled": -4.97, "lowest_empty": -1.98, "shares_of_those_on_the_adsorbate": [0.97, 0.95]}}, "HSE06": {"clean_slab_over_the_whole_zone": {"highest_filled": -8.93, "lowest_empty": -2.01}, "free_adsorbate": {"highest_filled": -5.08}, "with_the_adsorbate_on_the_mesh": {"highest_filled": -5.56, "lowest_empty": -1.63, "shares_of_those_on_the_adsorbate": [0.98, 0.95]}}}, "runs_below": "They are those on the slab with its adsorbate, and any that ran out of memory. The references' had like inputs, and are left out with their warnings. The first steps were stopped after six on purpose, which the DFT code can call a failure.", "run_times": ["run in the DFT code that needed more memory, 6 runs: 96 to 1,021 s each on 8 vCPUs (AMD EPYC, Intel Xeon).", "relaxations with a learned potential, and not DFT (141 atoms): 51 s on one shared H100.", "search for poses with the learned potential PET-MAD-S 1.6.0 and D3 (141 atoms): 2,695 s on 16 vCPUs (AMD EPYC).", "r²SCAN+rVV10 first steps from several poses in the DFT code, 4 runs (141 atoms): 482 to 730 s each on 8 vCPUs (AMD EPYC, Intel Xeon).", "r²SCAN+rVV10 relaxation, 4 runs (141 atoms): 191 to 434 s each on 8 vCPUs (AMD EPYC, Intel Xeon).", "r²SCAN+rVV10 single point, 3 runs (141 atoms): 91 to 308 s each on 16 vCPUs (AMD EPYC, Intel Xeon).", "rev-vdW-DF2 and RPBE single points, 2 runs (141 atoms): 53 to 152 s each on 8 vCPUs (AMD EPYC, Intel Xeon).", "HSE06 single point, 2 runs (141 atoms): 376 to 579 s each on 8 vCPUs (AMD EPYC, Intel Xeon).", "ωB97M-V single point, 2 runs (141 atoms): 579 to 1,428 s each on 16 vCPUs (AMD EPYC, Intel Xeon)."]}